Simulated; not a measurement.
{"formula": "YMg4Pd", "space_group": "Pmma", "property": "plasma frequency and Fermi velocity", "method": {"name": "r²SCAN", "program": "The DFT code and BoltzTraP2 26.3.1", "known_error": "In our tests on 28 metals, its plasma frequencies missed the measured ones by 13% in the median and were mostly too high, most of all in the magnets Fe and FeSn, at 1.7 and 2.6 times the measured."}, "notes": ["BoltzTraP2 interpolated the bands from 2304 irreducible k-points. The sums over the Fermi surface are at 300 K, without spin–orbit coupling. The plasma frequency is Drude's, unscreened. All electrons are taken to have one mean free path λ, which isn't calculated. Correlations that make electrons heavier are left out."], "structure": {"cell": {"a": 8.717, "b": 4.164, "c": 7.406}, "sites": [["Y", "2e", 0.25, 0, 0.4044], ["Mg", "2a", 0, 0, 0], ["Mg", "2f", 0.25, 0.5, 0.0497], ["Mg", "4j", 0.0602, 0.5, 0.6948], ["Pd", "2e", 0.25, 0, 0.7943]], "relaxed_in": "r²SCAN", "starting_structure": "a calculated one from the Alexandria database"}, "values": {"plasma_frequency_eV": 3.86, "rms_fermi_velocity_1e5_m_per_s": 4.93, "resistivity_times_mean_free_path_1e-16_ohm_m2": 17.4, "lowest_plasma_frequency_eV": 2.86, "highest_plasma_frequency_eV": 4.5, "resistivity_times_mean_free_path_along_best_axis_1e-16_ohm_m2": 13.4, "resistivity_times_mean_free_path_along_worst_axis_1e-16_ohm_m2": 27.3}, "ground_state": {"method": "r²SCAN", "program": "dft", "energy_above_hull_meV_per_atom": 19, "magnetic_order": "none"}, "notes_on_the_results": {"notes": ["The plasma frequency is 4.50 eV along b, 4.03 along a and 2.86 along c, with a root mean square of 3.86. On their own k-mesh, these sums have 0.53 states per eV and atom at the Fermi level.", "The resistivity times λ is 13.4 × 10⁻¹⁶ Ω m² along b, 16.3 along a and 27.3 along c, with a harmonic mean of 17.4."]}, "run_times": {"this_property": ["r²SCAN single point with band energies, 10 runs (12 atoms, 168 k-points): from 10 s (bands at 60 k-points) to 38 s (bands at 924 k-points) on 16 vCPUs (AMD EPYC), summing to 3.3 min.", "BoltzTraP2, band interpolation and Boltzmann transport, 5 runs (12 atoms, 7 bands): from 4 s (60 irreducible k-points) to 37 s (2,304 irreducible k-points) on 4 vCPUs (AMD EPYC), summing to 61 s.", "Together these used 57 vCPU-minutes."]}}